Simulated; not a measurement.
{"material": "amorphous SiO₂/largely crystalline HfO₂ with an oxide layer of 75% Lu and 25% Dy", "family": "dipole layers between amorphous silica and largely crystalline hafnia", "design": {"dopant": "Dy", "codopant": "Lu", "share": 75}, "added_cations_1e14_per_cm2": {"Dy": 1.81, "Lu": 5.44}, "method": "Learned potentials made this structure. NEP89 quenched the two films, and PET-MAD relaxed them, and then, with every mass set to 25 u, melted the middle of the stack at 5000 K, held it at 3200 K for 4.5 ps, cooled it to 1400 K in 9 ps and then to 100 K, and relaxed it. r²SCAN in our DFT code at 500 eV (PAW, Γ point, dipole correction) then relaxed it for up to 12 steps, towards 0.12 eV/Å. Atoms tagged 0 stayed where the potentials put them, and those tagged 2 moved as one body. The undoped stacks' and crystalline oxides' values were calculated beforehand in our DFT code, with the same PAW files. A threshold shift is the vacuum step of a blank, which is the same stack with a layer of HfO₂, less this stack's. The learned potential is poor for open 4f shells, so it melted Y in place of Dy, and only the DFT relaxation tells the two apart. There Dy is trivalent, with its 4f electrons held in the core, so their levels are left out of the gap.", "check_against_measurements": "This method missed its check: for six elements, differences between mean shifts were 0.32 V off, where 0.25 was allowed and predicting no change gives 0.44. That supports a large change's direction, and not its size. The other quantities are unchecked. Measured with Dy alone, in other stacks: about −0.25 V from a 1 nm cap, of which an unknown share reached the interface (Van Elshocht et al., Journal of Vacuum Science and Technology B 27, 209, 2009). No measured shift was compared for Lu.", "limits": "There is no silicon channel, gate metal or fixed charge, and the layer was put at the interface by hand. The potentials have no explicit long-range electrostatics. PET-MAD's energies favour large dipoles more than r²SCAN's do, so it probably exaggerates differences between layers. The slab's free faces can set its gap. The melt's height is fixed by an assumed volume for each oxide, which the added thickness mostly repeats.", "note": "This is one small glass. Its step scatters from glass to glass by 0.6 to 1.2 V, depending on the layer, so only the mean of many is a prediction. A state's shares are as our DFT code divides it among the atoms, and another division would give other shares.", "caution": "Some of these results are doubtful; see the notes after them.", "zero_of_the_shifts": "The blank only adds HfO₂ to HfO₂, which should shift nothing, yet its vacuum step lies 0.26 ± 0.05 V from that of the stack with no layer, for an unknown cause. So the zero of these shifts is unsure by about that much, and those from the blank were mostly more negative than the measured ones.", "threshold_shift_of_all_cells_V": {"mean": -0.384, "standard_error": 0.072, "cells": 127, "mean_from_the_stack_with_no_layer": -0.117}, "r2SCAN": {"vacuum_step_hafnia_less_silica_eV": 0.802, "slab_gap_eV": 2.419, "highest_filled_state_shares": {"Si": 0.0, "O": 0.85, "Hf": 0.02, "Dy": 0.0, "Lu": 0.13}, "lowest_empty_state_shares": {"Si": 0.41, "O": 0.57, "Hf": 0.02, "Dy": 0.0, "Lu": 0.0}, "threshold_shift_V": -2.581, "largest_force_left_eV_per_angstrom": 0.07, "dopants": {"Dy": {"effective_coordination_number": 5.7, "oxygen_bond_angstrom": 2.311, "share_of_its_oxygens_on_Si": 0.18, "share_of_its_oxygens_on_Hf": 0.82}, "Lu": {"effective_coordination_number": 4.91, "oxygen_bond_angstrom": 2.182, "share_of_its_oxygens_on_Si": 0.27, "share_of_its_oxygens_on_Hf": 0.68}}, "Si_O_Si_bridges": 41, "oxygens_on_one_Si": 13, "O_O_bonds": 0}, "structure_from_the_learned_potentials": {"cell_angstrom": [10.5, 10.5, 29.0], "elements": "Si O O Si O O O O O O O O O O Si O O O O Si O Si O Si O O O Si O O Si O Si Si O O O O O Si O O Si Si Si Si Si O O O O O O Si Si O O O Si Si Si Si O O O O O O Si Si O O O O O Hf O O Hf Hf O O O Hf Hf O Hf O Hf O O Hf O O O O O O O O O O Hf Hf O Hf O Hf Hf Hf O O Hf O O O O O O O O Hf O O O O O O Hf O O Hf O Hf Hf O Hf O Hf Hf Hf O O O Dy Lu Lu O O O O O Lu O O O O Lu Dy O Lu O Lu O", "tags": "01100000110010110111111101010010011001101110101111100110110000110000011012222112121222122211122222122121112111112111221112112121122211112221212211111111111111111111", "positions_angstrom": [[5.218, 5.362, 7.957], [10.347, 5.82, 15.492], [7.954, 3.94, 9.091], [4.324, 3.213, 6.068], [1.137, 1.319, 5.884], [6.629, 0.207, 6.087], [0.399, 10.289, 8.038], [4.559, 6.758, 7.398], [2.803, 4.801, 9.569], [4.229, 10.391, 10.638], [2.836, 3.386, 5.426], [2.194, 7.564, 6.614], [0.896, 8.352, 10.013], [7.838, 1.337, 8.204], [2.13, 3.338, 9.298], [9.699, 5.575, 10.099], [4.456, 1.588, 6.197], [8.862, 9.052, 9.538], [7.713, 6.726, 9.12], [8.931, 0.525, 13.83], [5.222, 5.538, 9.565], [4.707, 9.58, 9.34], [5.322, 10.254, 15.366], [5.235, 3.605, 12.533], [0.028, 6.51, 5.466], [7.953, 9.828, 13.363], [10.154, 7.907, 7.619], [7.564, 8.259, 13.243], [5.563, 3.87, 5.192], [4.366, 4.037, 7.491], [3.709, 1.386, 11.085], [4.326, 9.26, 6.246], [7.028, 4.199, 5.894], [8.683, 5.452, 8.882], [1.532, 8.46, 12.616], [3.38, 8.829, 8.61], [7.637, 2.713, 6.102], [6.063, 8.694, 9.621], [4.864, 3.395, 14.093], [1.472, 2.885, 6.163], [3.225, 7.067, 10.827], [8.671, 7.39, 14.043], [7.559, 8.122, 10.008], [0.607, 7.782, 6.296], [0.191, 4.811, 11.115], [0.201, 0.11, 6.417], [1.683, 7.551, 11.254], [4.295, 4.816, 11.884], [3.102, 2.156, 9.781], [8.031, 1.844, 14.173], [1.083, 6.06, 11.659], [1.792, 2.91, 7.754], [9.182, 0.542, 6.106], [3.874, 5.581, 10.522], [7.932, 2.398, 9.362], [9.522, 5.233, 7.515], [6.813, 3.938, 12.375], [4.973, 2.253, 11.635], [10.381, 8.952, 8.851], [7.81, 1.194, 6.602], [5.103, 0.162, 6.638], [3.623, 8.076, 7.185], [0.796, 3.541, 10.24], [7.982, 1.862, 10.797], [5.194, 0.178, 8.246], [0.514, 9.245, 5.582], [6.644, 5.122, 7.189], [0.252, 3.848, 5.69], [9.777, 5.136, 5.928], [5.72, 8.713, 15.498], [2.588, 1.254, 12.179], [8.309, 4.967, 5.206], [8.994, 1.977, 18.095], [5.455, 8.38, 21.983], [5.456, 5.661, 21.799], [1.958, 6.915, 23.38], [1.957, 5.662, 21.799], [5.177, 1.93, 17.71], [8.49, 6.531, 15.903], [5.453, 1.66, 23.372], [7.283, 9.744, 20.131], [3.703, 0.367, 23.737], [5.537, 9.584, 18.216], [7.204, 9.498, 22.269], [0.205, 4.252, 22.286], [1.952, 3.135, 21.99], [3.648, 8.569, 18.171], [7.202, 2.807, 23.806], [8.952, 1.66, 23.374], [8.955, 3.138, 21.993], [1.978, 9.931, 18.015], [3.622, 3.235, 18.38], [7.082, 1.732, 19.725], [7.204, 8.062, 23.802], [1.948, 0.411, 21.785], [8.959, 5.666, 21.805], [8.952, 0.413, 21.786], [1.957, 8.382, 21.982], [0.102, 4.504, 20.135], [0.203, 2.806, 23.808], [5.453, 0.409, 21.784], [2.668, 6.012, 15.036], [3.705, 4.25, 22.279], [0.113, 3.185, 18.449], [0.2, 1.781, 19.965], [5.48, 5.722, 19.712], [3.706, 8.063, 23.801], [1.966, 0.631, 19.716], [8.944, 0.691, 19.679], [8.462, 2.862, 12.527], [8.994, 7.26, 17.793], [3.737, 4.5, 20.105], [5.456, 6.914, 23.381], [4.103, 7.118, 19.44], [0.321, 2.777, 16.373], [3.638, 9.73, 20.041], [7.202, 0.365, 23.741], [3.708, 5.618, 23.754], [0.074, 7.073, 19.753], [10.116, 0.099, 14.81], [6.993, 5.318, 15.84], [3.706, 9.498, 22.265], [7.208, 4.506, 20.084], [7.132, 8.325, 16.308], [7.206, 5.618, 23.759], [4.57, 7.832, 16.324], [8.956, 8.384, 21.991], [0.298, 9.742, 20.065], [8.977, 5.857, 19.596], [5.455, 3.134, 21.987], [0.213, 5.619, 23.762], [1.952, 1.66, 23.373], [2.017, 7.378, 18.044], [5.418, 0.623, 19.597], [7.401, 8.661, 18.351], [9.046, 4.605, 18.036], [0.207, 9.5, 22.267], [0.2, 0.365, 23.742], [8.958, 6.917, 23.387], [0.284, 8.469, 18.246], [7.205, 4.252, 22.284], [1.942, 1.966, 18.141], [3.703, 2.808, 23.802], [0.21, 8.063, 23.801], [7.202, 3.263, 18.131], [1.491, 4.451, 15.949], [4.348, 1.629, 15.441], [9.834, 1.114, 12.566], [5.245, 4.697, 17.972], [9.062, 9.819, 18.158], [7.551, 7.902, 11.622], [3.5, 3.516, 16.297], [1.279, 0.152, 13.236], [7.092, 6.999, 19.454], [9.924, 4.163, 12.363], [3.759, 1.787, 19.888], [0.554, 8.649, 16.209], [1.073, 7.35, 14.692], [4.736, 5.302, 15.675], [6.097, 8.054, 13.988], [1.951, 5.961, 19.65], [2.397, 0.794, 14.995], [0.89, 0.696, 16.425], [1.81, 4.526, 18.062]]}, "structure_after_r2SCAN": {"cell_angstrom": [10.5, 10.5, 29.0], "elements": "Si O O Si O O O O O O O O O O Si O O O O Si O Si O Si O O O Si O O Si O Si Si O O O O O Si O O Si Si Si Si Si O O O O O O Si Si O O O Si Si Si Si O O O O O O Si Si O O O O O Hf O O Hf Hf O O O Hf Hf O Hf O Hf O O Hf O O O O O O O O O O Hf Hf O Hf O Hf Hf Hf O O Hf O O O O O O O O Hf O O O O O O Hf O O Hf O Hf Hf O Hf O Hf Hf Hf O O O Dy Lu Lu O O O O O Lu O O O O Lu Dy O Lu O Lu O", "tags": "01100000110010110111111101010010011001101110101111100110110000110000011012222112121222122211122222122121112111112111221112112121122211112221212211111111111111111111", "positions_angstrom": [[5.218, 5.362, 7.957], [10.232, 5.297, 15.106], [7.879, 3.909, 9.029], [4.324, 3.213, 6.068], [1.137, 1.319, 5.884], [6.629, 0.207, 6.087], [0.399, 10.289, 8.038], [4.559, 6.758, 7.398], [2.912, 4.554, 9.686], [4.244, 10.309, 10.645], [2.836, 3.386, 5.426], [2.194, 7.564, 6.614], [0.924, 8.302, 9.944], [7.838, 1.337, 8.204], [2.076, 3.217, 9.324], [9.526, 5.515, 10.145], [4.456, 1.588, 6.197], [8.863, 9.036, 9.506], [7.709, 6.737, 8.891], [8.924, 0.174, 13.553], [5.257, 5.509, 9.554], [4.723, 9.555, 9.321], [5.235, 9.74, 15.03], [5.344, 3.45, 12.363], [0.028, 6.51, 5.466], [7.918, 9.532, 13.022], [10.154, 7.907, 7.619], [7.557, 7.942, 12.989], [5.563, 3.87, 5.192], [4.366, 4.037, 7.491], [3.729, 1.313, 11.055], [4.326, 9.26, 6.246], [7.028, 4.199, 5.894], [8.617, 5.41, 8.843], [1.599, 8.301, 12.491], [3.38, 8.829, 8.61], [7.637, 2.713, 6.102], [6.077, 8.669, 9.52], [4.941, 3.004, 13.844], [1.472, 2.885, 6.163], [3.23, 6.931, 10.727], [8.688, 7.066, 13.733], [7.56, 8.056, 9.861], [0.607, 7.782, 6.296], [0.098, 4.739, 11.067], [0.201, 0.11, 6.417], [1.706, 7.432, 11.136], [4.443, 4.78, 11.919], [2.832, 1.889, 9.815], [8.036, 1.46, 14.044], [1.043, 5.975, 11.534], [1.792, 2.91, 7.754], [9.182, 0.542, 6.106], [3.944, 5.463, 10.55], [7.888, 2.386, 9.376], [9.522, 5.233, 7.515], [6.922, 3.769, 12.255], [5.017, 2.292, 11.232], [10.381, 8.952, 8.851], [7.81, 1.194, 6.602], [5.103, 0.162, 6.638], [3.623, 8.076, 7.185], [0.68, 3.535, 10.104], [8.058, 1.819, 10.781], [5.194, 0.178, 8.246], [0.514, 9.245, 5.582], [6.644, 5.122, 7.189], [0.252, 3.848, 5.69], [9.777, 5.136, 5.928], [5.633, 8.203, 15.163], [2.848, 1.214, 12.361], [8.309, 4.967, 5.206], [8.9, 1.31, 17.692], [5.34, 7.685, 21.591], [5.342, 4.966, 21.407], [1.844, 6.221, 22.988], [1.843, 4.967, 21.407], [5.046, 1.333, 17.272], [8.403, 6.057, 15.521], [5.338, 0.965, 22.98], [7.153, 9.09, 19.756], [3.589, -0.328, 23.345], [5.419, 8.948, 17.844], [7.09, 8.803, 21.877], [0.091, 3.558, 21.894], [1.838, 2.44, 21.598], [3.53, 7.944, 17.816], [7.087, 2.113, 23.414], [8.837, 0.965, 22.983], [8.84, 2.444, 21.602], [1.881, 9.302, 17.68], [3.496, 2.599, 17.975], [6.961, 1.068, 19.311], [7.089, 7.367, 23.411], [1.834, -0.283, 21.394], [8.844, 4.972, 21.413], [8.837, -0.282, 21.394], [1.842, 7.687, 21.59], [-0.017, 3.828, 19.743], [0.088, 2.112, 23.416], [5.339, -0.286, 21.393], [2.547, 5.497, 14.695], [3.59, 3.555, 21.887], [-0.014, 2.555, 18.059], [0.081, 1.121, 19.573], [5.372, 5.053, 19.332], [3.592, 7.369, 23.409], [1.858, 0.004, 19.355], [8.828, 0.047, 19.3], [8.541, 2.689, 12.576], [8.867, 6.626, 17.45], [3.629, 3.825, 19.697], [5.341, 6.219, 22.99], [4.018, 6.453, 19.015], [0.224, 2.173, 15.948], [3.532, 9.062, 19.667], [7.087, -0.329, 23.35], [3.594, 4.924, 23.362], [-0.054, 6.394, 19.396], [10.114, -0.423, 14.421], [6.898, 4.885, 15.372], [3.591, 8.804, 21.873], [7.088, 3.819, 19.679], [7.043, 7.804, 15.96], [7.091, 4.924, 23.367], [4.488, 7.268, 15.924], [8.841, 7.69, 21.599], [0.192, 9.078, 19.695], [8.85, 5.179, 19.219], [5.341, 2.44, 21.595], [0.098, 4.925, 23.37], [1.837, 0.965, 22.981], [1.896, 6.759, 17.682], [5.302, -0.044, 19.237], [7.278, 8.012, 18.015], [8.918, 3.947, 17.648], [0.092, 8.806, 21.875], [0.086, -0.329, 23.35], [8.843, 6.222, 22.995], [0.156, 7.821, 17.948], [7.09, 3.558, 21.892], [1.814, 1.354, 17.78], [3.588, 2.113, 23.411], [0.095, 7.368, 23.409], [7.086, 2.587, 17.74], [1.363, 3.883, 15.555], [4.272, 1.124, 15.068], [9.854, 0.94, 12.388], [5.151, 4.078, 17.556], [8.937, 9.168, 17.812], [7.55, 7.592, 11.386], [3.357, 2.956, 15.896], [1.329, -0.074, 13.022], [6.971, 6.33, 19.087], [9.996, 4.013, 12.352], [3.658, 1.13, 19.481], [0.38, 8.109, 15.918], [0.968, 6.874, 14.384], [4.627, 4.801, 15.398], [6.074, 7.667, 13.629], [1.843, 5.305, 19.265], [2.342, 0.173, 14.828], [0.762, 0.047, 16.172], [1.679, 3.907, 17.666]]}, "notes_on_the_results": {"known_limit": "Where our DFT code holds a lanthanide's 4f shell in the core, it uses pslibrary's PAW files with an added f projector. That projector was set by agreement with VASP, so a repeat in VASP isn't wholly independent. "}, "run_times": ["melt and quench of 2 cells with the learned potential PET-MAD, 64 runs (164 atoms): 2,667 to 5,602 s each on 4 vCPUs (AMD EPYC, Intel Xeon).", "r²SCAN relaxation in our DFT code, 127 runs (164 atoms): 112 to 2,844 s each on 16 vCPUs (AMD EPYC, Intel Xeon).", "HSE06 single point in our DFT code, 4 runs (164 atoms): 563 to 2,771 s each on 16 vCPUs (AMD EPYC, Intel Xeon)."]}